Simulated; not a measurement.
{"formula": "Pd2Au3Ga2", "space_group": "C2/m", "property": "electric field gradients and quadrupole couplings", "method": {"name": "r²SCAN", "program": "our DFT code", "known_error": "These runs use's own PAW data, which differ from the ground state's."}, "notes": ["The gradients are for atoms at rest. Vzz is the tensor's principal value of largest size. A coupling is the size of eQVzz/h, for the isotope's tabulated quadrupole moment Q (Stone, IAEA, INDC(NDS)-0833, 2021). A site's number counts its element's sites in the structure's order.", "Spin–orbit coupling is left out, which can move the gradients at and beside Au. In our tests it moved some heavy elements' by next to nothing, and Bi's in Bi₂Se₃ by over half."], "caution": "Some of these results are doubtful; see the notes after them.", "values": {"sites": {"Pd": {"Vzz_1e21_V_per_m2": -4.68, "asymmetry": 0.39, "isotope": "105Pd", "quadrupole_coupling_size_MHz": 74.6, "highest_NQR_line_MHz": 21.8}, "Au1": {"Vzz_1e21_V_per_m2": 8.98, "asymmetry": 0.01, "Vzz_axis": "at 18° to its shortest bond (to Ga)", "isotope": "197Au", "quadrupole_coupling_size_MHz": 119, "highest_NQR_line_MHz": 59.4}, "Au2": {"Vzz_1e21_V_per_m2": 8.44, "asymmetry": 0.64, "Vzz_axis": "at 48° to its shortest bond (to Ga)", "isotope": "197Au", "quadrupole_coupling_size_MHz": 112, "highest_NQR_line_MHz": 59.5}, "Ga": {"Vzz_1e21_V_per_m2": 5.54, "asymmetry": 0.14, "isotope": "69Ga", "quadrupole_coupling_size_MHz": 22.9, "highest_NQR_line_MHz": 11.5}}}, "structure": {"cell": {"a": 9.387, "b": 3.842, "c": 6.242, "beta": 92.94}, "sites": [["Pd", "4i", 0.4026, 0, 0.3227], ["Au", "2a", 0, 0, 0], ["Au", "4i", 0.298, 0, 0.8489], ["Ga", "4i", 0.1272, 0, 0.4105]], "relaxed_in": "r²SCAN", "starting_structure": "a calculated one from the Alexandria database"}, "ground_state": {"method": "r²SCAN", "program": "our DFT code", "energy_above_hull_meV_per_atom": 90, "magnetic_order": "none"}, "notes_on_the_results": {"notes": ["By Löwdin's projections in our DFT code, Au1's d orbitals hold 9.72 electrons, and dxy + dx²−y² − (dxz + dyz)/2 − dz² is +0.04, with z along the axis of Vzz; Au2's d orbitals hold 9.68 electrons, and dxy + dx²−y² − (dxz + dyz)/2 − dz² is +0.01, with z along the axis of Vzz. These counts move charge from anions to cations, so they compare only between sites with like neighbours, and to about 0.03 electron. A positive imbalance makes Vzz more positive, but uneven p orbitals, which aren't counted, often outweigh it.", "The gradient at Pd is what is left of large parts that cancel. In our repeats of gradients over 0.3 × 10²¹ V/m² that passed our other checks, our DFT code's and VASP's sizes differed by over a quarter at 3 of 36 sites of Pd.", "The gradient at Au1 and Au2 is less sure than the known error says. Those of linear gold(I) were 11 to 38% too small, and those of square-planar gold(III) up to 1.9 mm/s off, most of all where the measured one is near zero.", "At Pd and Ga, a coarser mesh of k-points may change the gradient by up to a quarter, or by 0.04 × 10²¹ V/m² where it is small."]}, "run_times": {"this_property": ["Our DFT code, r²SCAN single point with electric field gradients (7 atoms, 3,600 k-points): 50 s on 16 vCPUs (Intel Xeon).", "Our DFT code, r²SCAN single point with electric field gradients on a coarser k-mesh as a check (7 atoms, 1,764 k-points): 47 s on 4 vCPUs (Intel Xeon).", "Our DFT code, r²SCAN single point (7 atoms, 810 k-points): 11 s on 16 vCPUs (AMD EPYC).", "Together these used 19 vCPU-minutes."]}}